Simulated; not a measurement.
{"formula": "Sc2Hf3Zr", "space_group": "C2/c", "property": "plasma frequency and Fermi velocity", "method": {"name": "r²SCAN", "program": "The DFT code and BoltzTraP2 26.3.1", "known_error": "In our tests on 28 metals, its plasma frequencies missed the measured ones by 13% in the median and were mostly too high, most of all in the magnets Fe and FeSn, at 1.7 and 2.6 times the measured."}, "notes": ["BoltzTraP2 interpolated the bands from 4201 irreducible k-points. The sums over the Fermi surface are at 300 K, without spin–orbit coupling. The plasma frequency is Drude's, unscreened. All electrons are taken to have one mean free path λ, which isn't calculated. Correlations that make electrons heavier are left out."], "structure": {"cell": {"a": 15.742, "b": 6.487, "c": 5.601, "beta": 103.82}, "sites": [["Sc", "8f", 0.1666, 0.1246, 0.0277], ["Hf", "4e", 0, 0.1302, 0.25], ["Hf", "8f", 0.165, 0.3762, 0.5226], ["Zr", "4e", 0, 0.6236, 0.25]], "relaxed_in": "r²SCAN", "starting_structure": "a calculated one from the Alexandria database"}, "values": {"plasma_frequency_eV": 2.53, "rms_fermi_velocity_1e5_m_per_s": 2.11, "resistivity_times_mean_free_path_1e-16_ohm_m2": 18.3, "lowest_plasma_frequency_eV": 2.32, "highest_plasma_frequency_eV": 2.71, "resistivity_times_mean_free_path_along_best_axis_1e-16_ohm_m2": 17.0, "resistivity_times_mean_free_path_along_worst_axis_1e-16_ohm_m2": 20.1}, "ground_state": {"method": "r²SCAN", "program": "dft", "energy_above_hull_meV_per_atom": 59, "magnetic_order": "none"}, "notes_on_the_results": {"notes": ["The plasma frequency is 2.71 eV at 17° from the normal to the ab plane, 2.55 along b and 2.32 at 17° from a, with a root mean square of 2.53. On their own k-mesh, these sums have 1.28 states per eV and atom at the Fermi level.", "The resistivity times λ is 17.0 × 10⁻¹⁶ Ω m² at 14° from the normal to the ab plane, 18.0 along b and 20.1 at 14° from a, with a harmonic mean of 18.3."]}, "run_times": {"this_property": ["r²SCAN single point with band energies, 12 runs (12 atoms, 160 k-points): from 27 s (bands at 95 k-points) to 2.5 min (bands at 1,400 k-points) on 16 vCPUs (Intel Xeon), summing to 16 min.", "BoltzTraP2, band interpolation and Boltzmann transport, 4 runs (12 atoms, 12 bands): from 3 s (202 irreducible k-points) to 14 s (1,514 irreducible k-points) on 4 vCPUs (AMD EPYC), summing to 26 s.", "BoltzTraP2, band interpolation and Boltzmann transport (12 atoms, 12 bands, 4,201 irreducible k-points): 43 s on 32 vCPUs (AMD EPYC).", "Together these used 4.7 vCPU-hours."]}}